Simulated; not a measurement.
{"formula": "MoPdPt", "space_group": "Pmmn", "property": "relaxed structure and formation energy", "method": {"name": "r²SCAN", "program": "dft", "known_error": "On alloys and other crystals with few anions or none in our tests, it missed measured formation enthalpies by 0.05 eV per atom and volumes by 1.5% on average. Its competing phases and elements may have used any of our builds. Put on one zero, their energies agreed within 0.13 meV per atom in nine of ten, but about one magnetic run in fifty ended in another state."}, "notes": ["A learned potential took the relaxation's first steps, and DFT finished it. No distortion of lower symmetry was looked for, except any that an order of spins or orbitals brings, so the crystal may be unstable against one.", "The values with spin–orbit coupling rest on a further run, with no atom moved. All the others leave it out.", "The hull is built from a list of measured and predicted phases of these elements, in the same method. Most of those were relaxed by a learned potential and then loosely by DFT, which in a few left the potential's cell as it was.", "In our tests the cohesive energies of 22 transition metals missed by 0.4 eV per atom on average, and a compound carries its elements' errors in proportion.", "The states at the Fermi level are averaged over about 0.1 eV.", "The formation energy is relative to bcc Mo, fcc Pd (ferromagnetic in r²SCAN, unlike the real metal; the moments lower that metal by about 10 meV per Pd atom) and fcc Pt."], "values": {"formation_energy_eV_per_atom": -0.244, "energy_above_hull_meV_per_atom": 14, "cohesive_energy_eV_per_atom": 5.38, "band_gap_eV": 0.0, "states_at_fermi_level_per_eV_per_atom": 0.66, "unenhanced_sommerfeld_coefficient_mJ_per_K2_per_mol_of_atoms": 1.56, "density_g_per_cm3": 14.7, "volume_Å3_per_atom": 14.96, "magnetic_order": "none", "formation_energy_with_spin_orbit_eV_per_atom": -0.236, "band_gap_with_spin_orbit_eV": 0.0, "states_at_fermi_level_with_spin_orbit_per_eV_per_atom": 0.66, "dimensions_of_bonding": 3, "is_polar": false, "nearest_neighbours_Å": {"Pd–Pt": 2.71, "Mo–Pt": 2.74}, "neighbours": {"Mo": "5 Pt (4 at 2.74 and 1 at 2.80 Å), 5 Pd (1 at 2.75 and 4 at 2.79 Å) and 2 Mo at 2.75 Å [cuboctahedron]", "Pd": "1 Pt at 2.71 Å, 5 Mo (1 at 2.75 and 4 at 2.79 Å) and 6 Pd (2 at 2.75 and 4 at 2.76 Å) [cuboctahedron]", "Pt": "1 Pd at 2.71 Å, 5 Mo (4 at 2.74 and 1 at 2.80 Å) and 6 Pt (2 at 2.75 and 4 at 2.83 Å) [cuboctahedron]"}, "lowest_mixture_of_other_formulas": [{"formula": "MoPt", "space_group": "Pmma", "share_of_atoms": 0.5, "formation_energy_eV_per_atom": -0.348, "structure_is_from": "the Materials Project"}, {"formula": "MoPd8", "space_group": "I4/mmm", "share_of_atoms": 0.375, "formation_energy_eV_per_atom": -0.092, "structure_is_from": "Alexandria"}, {"formula": "MoPt2", "space_group": "Immm", "share_of_atoms": 0.125, "formation_energy_eV_per_atom": -0.387, "structure_is_from": "the Materials Project"}], "energy_above_that_mixture_meV_per_atom": 13}, "structure": {"origin_choice": 2, "cell": {"a": 2.755, "b": 3.945, "c": 8.263}, "sites": [["Mo", "2a", 0.25, 0.25, 0.2486], ["Pd", "2a", 0.25, 0.25, 0.5815], ["Pt", "2a", 0.25, 0.25, 0.9099]], "relaxed_in": "r²SCAN", "before_relaxation": {"source": "a calculated one from the Open Quantum Materials Database", "space_group": "Pmmn", "origin_choice": 2, "cell": {"a": 2.776, "b": 3.968, "c": 8.319}, "sites": [["Mo", "2a", 0.25, 0.25, 0.2475], ["Pd", "2a", 0.25, 0.25, 0.5825], ["Pt", "2a", 0.25, 0.25, 0.9107]]}}, "notes_on_the_results": {"notes": ["The crystal lies 14 meV per atom above another structure of this formula, one from OQMD in space group Imm2. That structure has a formation energy of −0.258 eV per atom and 14.9 Å³ per atom, and is listed with 3 atoms in its primitive cell. On its own mesh of k-points, that structure's gap is zero in r²SCAN.", "No lower state came from starting with parallel or opposed spins."]}, "run_times": {"relaxation_and_ground_state": ["The learned potential PET-MAD, first guess at the structure, which DFT may not use (6 atoms): 24 s on 4 vCPUs (Intel Xeon).", "r²SCAN single point, 10 runs: from 7 s (6 atoms, 96 k-points, spin-polarised) to 27 s (12 atoms, 216 k-points, spin-polarised, light settings) on 4 vCPUs (Intel Xeon), summing to 2.5 min.", "r²SCAN single point, 3 runs (12 atoms, spin-polarised, light settings): from 11 s (162 k-points) to 24 s (180 k-points) on 16 vCPUs, summing to 46 s.", "r²SCAN relaxation (6 atoms, 420 k-points, 5 steps): 20 s on 4 vCPUs (Intel Xeon).", "r²SCAN relaxation (6 atoms, 936 k-points, 4 steps): 6 s on 16 vCPUs (AMD EPYC).", "r²SCAN single point with band energies (6 atoms, 480 k-points, bands at 422 k-points): 6 s on 16 vCPUs (AMD EPYC).", "r²SCAN single point with density of states (6 atoms, 216 k-points, 1,728-point k-mesh for the density of states): 17 s on 4 vCPUs (Intel Xeon).", "r²SCAN+SOC single point with density of states (6 atoms, 216 k-points, 1,728-point k-mesh for the density of states): 23 s on 16 vCPUs (Intel Xeon).", "Together these used 35 vCPU-minutes."]}}